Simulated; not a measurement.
{"formula": "Li4Al3Ge3O12Br", "space_group": "P-43n", "property": "Raman spectrum", "method": {"name": "harmonic modes at Γ, from force constants, Born charges and Raman tensors by perturbation theory in r²SCAN, with Placzek's formula for a powder's areas at 532 nm and 300 K, off resonance", "program": "The DFT code, with our own scripts for the modes, their symmetries and their areas", "known_error": "In our tests on 40 insulators, half of 110 measured Raman lines were met within 1.4%, and nine in ten within 7%; the line of largest area was the one that is measured strongest in 8 of 10 crystals (whose spectra we took from memory), and no efficiency was set against a measured one."}, "notes": ["Strongest means of largest area. Widths aren't calculated, and a narrow line may stand taller.", "Only a few kinds of bond are examined in naming a mode's motion, so it may also stretch others.", "Polar modes are given at their transverse frequencies, with only the Raman area that is scattered within about 15 cm⁻¹ of those. Their longitudinal and oblique waves scatter at other frequencies, and are left out of the lines, the total and the shares.", "The remaining notes are on the crystal's structure and ground state.", "The gap in r²SCAN is typically 20 to 30% too narrow, by our tests."], "values": {"lines_allowed_by_symmetry": 32, "strongest_line_cm-1": 535, "strongest_line_percent_of_area": 54, "strongest_line_efficiency_1e-9_per_cm_per_sr": 69, "total_efficiency_1e-9_per_cm_per_sr": 130, "lines": [{"frequency_cm-1": 76, "symmetry": "T2", "area_percent_of_strongest": "<1", "kinetic_energy_and_motion": "Br 85%"}, {"frequency_cm-1": 106, "symmetry": "T2", "area_percent_of_strongest": "<1", "kinetic_energy_and_motion": "Ge 46%, O 40%"}, {"frequency_cm-1": 151, "symmetry": "E", "area_percent_of_strongest": 1, "kinetic_energy_and_motion": "Ge 47%, O 42%"}, {"frequency_cm-1": 152, "symmetry": "T2", "area_percent_of_strongest": "<1", "kinetic_energy_and_motion": "Ge 55%, O 36%"}, {"frequency_cm-1": 170, "symmetry": "T2", "area_percent_of_strongest": "<1", "kinetic_energy_and_motion": "O 71%"}, {"frequency_cm-1": 248, "symmetry": "T2", "area_percent_of_strongest": "<1", "kinetic_energy_and_motion": "Li 59%, O 26%"}, {"frequency_cm-1": 249, "symmetry": "E", "area_percent_of_strongest": "<1", "kinetic_energy_and_motion": "O 74%"}, {"frequency_cm-1": 256, "symmetry": "A1", "area_percent_of_strongest": 6, "kinetic_energy_and_motion": "O 74%, Li 26%"}, {"frequency_cm-1": 267, "symmetry": "T2", "area_percent_of_strongest": 3, "kinetic_energy_and_motion": "O 62%, Li 23%"}, {"frequency_cm-1": 278, "symmetry": "T2", "area_percent_of_strongest": 10, "kinetic_energy_and_motion": "O 78%"}, {"frequency_cm-1": 319, "symmetry": "T2", "area_percent_of_strongest": 1, "kinetic_energy_and_motion": "Li 36%, O 31%, Al 21%"}, {"frequency_cm-1": 324, "symmetry": "E", "area_percent_of_strongest": 2, "kinetic_energy_and_motion": "O 47%, Li 43%"}, {"frequency_cm-1": 340, "symmetry": "A1", "area_percent_of_strongest": 2, "kinetic_energy_and_motion": "Li 71%, O 29%"}, {"frequency_cm-1": 340, "symmetry": "E", "area_percent_of_strongest": 1, "kinetic_energy_and_motion": "Li 47%, O 41%"}, {"frequency_cm-1": 352, "symmetry": "T2", "area_percent_of_strongest": 1, "kinetic_energy_and_motion": "Li 36%, O 27%, Al 24%"}, {"frequency_cm-1": 365, "symmetry": "T2", "area_percent_of_strongest": 2, "kinetic_energy_and_motion": "O 40%, Li 25%, Ge 20%"}, {"frequency_cm-1": 394, "symmetry": "E", "area_percent_of_strongest": "<1", "kinetic_energy_and_motion": "Li 70%, O 23%"}, {"frequency_cm-1": 408, "symmetry": "T2", "area_percent_of_strongest": "<1", "kinetic_energy_and_motion": "Li 38%, O 29%, Al 28%"}, {"frequency_cm-1": 419, "symmetry": "T2", "area_percent_of_strongest": "<1", "kinetic_energy_and_motion": "Li 61%, O 23%"}, {"frequency_cm-1": 470, "symmetry": "E", "area_percent_of_strongest": "<1", "kinetic_energy_and_motion": "O 51%, Li 27%, Al 17%"}, {"frequency_cm-1": 535, "symmetry": "A1", "area_percent_of_strongest": 100, "kinetic_energy_and_motion": "O 97%"}, {"frequency_cm-1": 547, "symmetry": "E", "area_percent_of_strongest": "<1", "kinetic_energy_and_motion": "O 86%"}, {"frequency_cm-1": 601, "symmetry": "E", "area_percent_of_strongest": "<1", "kinetic_energy_and_motion": "O 67%, Al 27%"}, {"frequency_cm-1": 626, "symmetry": "T2", "area_percent_of_strongest": 3, "kinetic_energy_and_motion": "O 56%, Al 28%, Ge 15%"}, {"frequency_cm-1": 657, "symmetry": "T2", "area_percent_of_strongest": "<1", "kinetic_energy_and_motion": "O 49%, Al 36%, Ge 15%"}, {"frequency_cm-1": 682, "symmetry": "T2", "area_percent_of_strongest": 6, "kinetic_energy_and_motion": "O 54%, Al 32%"}, {"frequency_cm-1": 811, "symmetry": "T2", "area_percent_of_strongest": 1, "kinetic_energy_and_motion": "O 80%; stretches Al–O and Ge–O"}, {"frequency_cm-1": 818, "symmetry": "T2", "area_percent_of_strongest": 5, "kinetic_energy_and_motion": "O 81%; stretches Al–O and Ge–O"}, {"frequency_cm-1": 830, "symmetry": "T2", "area_percent_of_strongest": 4, "kinetic_energy_and_motion": "O 81%; stretches Al–O and Ge–O"}, {"frequency_cm-1": 853, "symmetry": "A1", "area_percent_of_strongest": 29, "kinetic_energy_and_motion": "O 100%; stretches Ge–O and Al–O"}, {"frequency_cm-1": 864, "symmetry": "E", "area_percent_of_strongest": 2, "kinetic_energy_and_motion": "O 90%; stretches Ge–O"}, {"frequency_cm-1": 905, "symmetry": "E", "area_percent_of_strongest": "<1", "kinetic_energy_and_motion": "O 79%, Al 18%; stretches Al–O and Ge–O"}], "optical_modes_by_where_symmetry_allows_them": {"Raman": "4A1 + 10E", "Raman and infrared": "18T2", "neither Raman nor infrared": "6A2 + 17T1"}, "mean_electronic_permittivity": 2.56}, "structure": {"cell": {"a": 8.645}, "sites": [["Li", "8e", 0.1791, 0.1791, 0.1791], ["Al", "6c", 0.25, 0.5, 0], ["Ge", "6d", 0.25, 0, 0.5], ["O", "24i", 0.0971, 0.3621, 0.6384], ["Br", "2a", 0, 0, 0]], "relaxed_in": "r²SCAN", "starting_structure": "a calculated one from the Materials Project"}, "ground_state": {"method": "r²SCAN", "program": "dft", "energy_above_hull_meV_per_atom": 2, "magnetic_order": "none"}, "notes_on_the_results": {"notes": ["In the vibration at 535 cm⁻¹, with the largest move of an atom taken as 0.1 Å, the first-order changes of length include +0.04 Å for Ge–O (1.75 Å long), +0.06 Å for Al–O (1.75 Å long), −0.12 Å for Li–O (2.00 Å long) and +0.05 Å for Li–Br (2.68 Å long).", "A separate calculation of its harmonic spectrum, by frozen waves, found no imaginary mode at its own wavevectors."]}, "run_times": {"this_property": ["r²SCAN DFPT Γ-point phonons, permittivity and Born charges with their ground state (46 atoms, 3×3×3 k-mesh, further k-points of its own for the field's response): 92 s on 16 vCPUs (AMD EPYC).", "r²SCAN DFPT Raman tensors and χ⁽²⁾ with their ground state (46 atoms, 2×2×2 k-mesh, 3×3×3 k-mesh for the density and further k-points of its own for the field's response): 74 s on 16 vCPUs (Intel Xeon).", "Together these used 44 vCPU-minutes."]}}